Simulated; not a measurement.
{"formula": "AgFeV2O7", "space_group": "P-1", "property": "magnetocrystalline anisotropy and orbital moments", "method": {"name": "r²SCAN with spin–orbit coupling, in the projected form, by second variation", "program": "dft", "known_error": "On insulators with first-row d³ or high-spin d⁵ ions in our tests, it missed the measured anisotropy by up to 0.35 meV per magnetic atom. On eight of those in the DFT code, second variation missed by up to 0.13 meV, which was half of that crystal's measured value, and gave the wrong sign for one with a tiny anisotropy. r²SCAN has no unique form for spins that can tilt. On 60 random magnets with small cells, in the DFT code but with older PAW data and coarser k-meshes, the spin–orbit part in its multicollinear form, which we trust less, differed from the projected form's by a median of 21%, and had the other sign for 6. In the projected form, second variation came within 10% of self-consistent runs for 56 of the 58 of those that had both."}, "notes": ["The anisotropy is for 0 K, and includes the dipolar energy. We haven't tested the orbital moments against measurements.", "An element's sites are numbered as they come in the structure.", "The remaining notes are on the crystal's structure and ground state.", "In our tests on oxides, the gap in r²SCAN with a U missed measured ones by 0.5 eV on average, and was about as often too wide as too narrow.", "r²SCAN+U can choose the wrong magnetic order, or give one to a crystal that really has none."], "structure": {"cell": {"a": 5.618, "b": 7.456, "c": 7.65, "alpha": 64.89, "beta": 89.56, "gamma": 78.85}, "sites": [["Ag", "2i", 0.1682, 0.3363, 0.4601], ["Fe", "2i", 0.1756, 0.3182, 0.9756], ["V", "2i", 0.2975, 0.7817, 0.2467], ["V", "2i", 0.3052, 0.7766, 0.7127], ["O", "2i", 0.0801, 0.6543, 0.2269], ["O", "2i", 0.1018, 0.6349, 0.8605], ["O", "2i", 0.2089, 0.0156, 0.6608], ["O", "2i", 0.2238, 0.0241, 0.0901], ["O", "2i", 0.321, 0.7514, 0.4895], ["O", "2i", 0.4114, 0.3014, 0.1749], ["O", "2i", 0.4287, 0.3289, 0.7939]], "relaxed_in": "r²SCAN+U (U = 2.5 eV on Fe and 1 eV on V)", "starting_structure": "a measured one from the Crystallography Open Database"}, "values": {"anisotropy_constant_MJ_per_m3": 0.039, "anisotropy_energy_meV_per_magnetic_atom": 0.034, "easy_axis": "[1 −0.39 0.94]", "hard_axis": "[−0.53 1 0.14]", "direction_is_clear_of_the_known_error": false, "orbital_moments_μB": {"spins along [1 −0.39 0.94]": {"Fe": 0.015}, "spins along [1 0.59 −0.74]": {"Fe": 0.014}}}, "ground_state": {"method": "r²SCAN+U", "program": "dft", "energy_above_hull_meV_per_atom": 0, "magnetic_order": "antiferromagnetic"}, "notes_on_the_results": {"notes": ["In the calculated order, spins are opposed in all of the Fe–Fe pairs at 3.19 Å. The real crystal's pattern can be another.", "Spin–orbit coupling is added to the collinear state by second variation. In r²SCAN the spin moments within atomic spheres are Fe ±3.87, O1 ±0.07, O4 ±0.07, O6 ±0.08, O7 ±0.08 μB. This calculation leaves out the U, so its moments and gap differ from the ground state's. Without spin–orbit coupling, and on a rough k-mesh, the gap is about 1.3 eV.", "The easiest direction comes out as [1 −0.39 0.94]. Spins along [1 0.59 −0.74] cost 0.0343 meV per magnetic atom more, and along [−0.53 1 0.14], the hardest, 0.1092. The barrier between the first two is K = 0.0388 MJ/m³. K is less than semilocal functionals usually miss by in an insulator, so which direction is easier isn't settled.", "In meV per magnetic atom, the energy along [1 0.59 −0.74] less that along [1 −0.39 0.94] is made of +0.0264 from spin–orbit coupling in second variation and +0.0080 from the dipolar fields between the atoms (without a sample's shape). Half the change in each element's spin–orbit energy is Ag +0.0242, Fe +0.0110, V −0.0078, O −0.0013. That splits what two elements cause together equally between them, and would add up to the first part if second order were exact.", "Orbital moments are means over a site's atoms, projected on orthogonalised (Löwdin) atomic orbitals, in second variation, and positive where parallel to the atom's spin.", "The dipolar part is summed over the spin density of the run without spin–orbit coupling. It leaves out each atom's field on itself, taking an atom to be all the points that lie nearest to it. With touching spheres as the atoms, it would be +0.0069 meV per magnetic atom, in place of +0.0080.", "In its projected form, r²SCAN sees the spin density only along the direction that is being tested, so a tilt of the spins away from that direction has no exchange field.", "The finest k-mesh has 144 points, with a smearing of 0.05 eV. The directions are compared by their free energies at that smearing. The PAW data and the cutoff, of 594 eV, are the defaults of the DFT code."]}, "run_times": {"this_property": ["r²SCAN single point (44 atoms, 18 k-points, spin-polarised): 2.6 min on 8 vCPUs (Intel Xeon).", "NumPy and SciPy, dipolar sum over the spin density: 2.8 min on 8 vCPUs (Intel Xeon).", "r²SCAN single point with force-theorem magnetic anisotropy, continued from the converged state, 2 runs (44 atoms, 18 k-points, spin-polarised): 3.5 min and 12 min (144-point k-mesh for the non-self-consistent bands) on 8 vCPUs (Intel Xeon).", "Together these used 2.7 vCPU-hours."]}}